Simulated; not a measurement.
{"subject": "Diffusion of one Mo adatom on Cu(100) with In in a quarter of its top layer", "series": ["Adatoms on Cu(100) with In in a quarter of its top layer, in which the adatom changes", "Mo adatoms on Cu(100), with a solute in a quarter of its top layer, in which the solute changes"], "substrate": "The cell has Cu₇₆In₄ and one adatom, in 10.07 × 10.07 Å at 90°, and is 22.6 Å high. It was cut from the fcc crystal (a = 3.561 Å in r²SCAN+rVV10), with close-packed rows along x, and its lowest 32 atoms are held. The added element's arrangement is a chosen model, p(2×2), and wasn't compared with others, such as mixed, clustered or misfitted ones. The clean slab was relaxed in each semilocal method, also from one random shake, which found nothing lower by over 0.02 eV. No other reconstruction was tried, whatever the real face does.", "method": {"r²SCAN+rVV10": "Plane-wave PAW in the DFT code, with a cutoff of 450 eV (the middle of a smooth one), 3 × 3 k-points centred on Γ, Gaussian smearing of 0.15 eV extrapolated to zero, and a dipole correction. Spin is collinear, with a free moment. Each site and saddle is converged to 0.03 eV/Å on DFT's own forces, and each saddle's DFT curvature along its path is negative or nearly zero, unless a doubt says otherwise. Forces had an SCF tolerance of 1e-6 eV an atom, which is looser than the default. Each energy had the default, and the program's search for lower electronic states.", "PBEsol": "Converged in the same way at its own lattice constant (+0.1%), with a cutoff of 420 eV. Its points began at r²SCAN+rVV10's, and it had no search of its own for other sites or paths.", "RPBE": "Converged in the same way at its own lattice constant (+3.2%), with a cutoff of 420 eV. Its points began at r²SCAN+rVV10's, and it had no search of its own for other sites or paths.", "search": "The learned potential PET-MAD-S v1.6.0 and then PET-OMat-S v1.0.0, corrected to this case's 35 r²SCAN+rVV10 points, proposed the structures. From 9 unlike places it found 2 sites and traced 5 paths between sites, and 6 exchanges with one surface atom, of which DFT followed the lowest if it came within about 0.6 eV of the hops. Every energy here is DFT's, but which sites a saddle joins, and the stability of each point in other directions, rest on that corrected potential.", "left_out": "The energies have no zero-point or thermal part, and no spin–orbit coupling. The cell is neutral, and the surface has no defects but those named."}, "known_errors": ["No measurement on a strained, capped, alloyed or partly covered metal was compared. Against 87 measured barriers on flat faces, mostly of metals, r²SCAN+rVV10's median error is 26% (0.08 eV), more often too high than too low, which misses our mark of 20%. Between cases that share an adatom or a substrate and differ by over 0.1 eV, it has the right order in 169 of 186 pairs, with a mean error of 47% of the mean difference. The measurements have errors too, and those of different laboratories sometimes differ severalfold. On the 67 that all three have, the median errors are 25% in r²SCAN+rVV10, 26% in PBEsol and 19% in RPBE.", "Against 26 measured adsorption energies of metal atoms, nearly all on metals, r²SCAN+rVV10's median error is 26% (0.53 eV; always guessing the measured median gives 15%), and it binds too strongly in 21. That misses our mark of 10%.", "A harder search from other starts, begun on another potential, was made for 24 random cases of this sort. It changed none of 31 barriers by over 0.03 eV, and 2 more had a value in only one of the searches. Rearranged structures are only met by chance, and it met one over 0.1 eV below the usual search's lowest in 1 of those cases. In one its lowest site was 1.6 eV (20%) higher.", "In 15 random cases on flat metals, two more layers with a finer k-mesh and more vacuum changed barriers by a mean of 0.01 eV (2% of their mean size) and at most 0.03 eV, and adsorption energies by a mean of 0.04 eV (1% or less of their mean size) and at most 0.14 eV. In 1 case the larger cell gave no barrier. In one more the two cells' lowest sites were unlike structures, 2.8 eV apart.", "In 11 random cases on flat metals, a wider cell changed barriers by a mean of 0.01 eV (3% of their mean size) and at most 0.07 eV, and adsorption energies by a mean of 0.04 eV (1% of their mean size) and at most 0.11 eV. In one more the two cells' lowest sites were unlike structures, 1.1 eV apart."], "meanings": "An adsorption energy is from the clean slab and the free atom, and is negative where the atom binds. A barrier for hopping is the highest saddle on the lowest route that was found from the adatom's lowest site to a copy of it, less that site's energy. A structure counts as rearranged, and not as a site, if an atom of the slab has left its place, or if the adatom lies over 2 Å below where it would touch the slab from above (by covalent radii).", "doubts": ["Some of these results are doubtful; see the notes after them."], "energies_eV": {"adsorption energy in the rearranged structure": {"r²SCAN+rVV10": -3.462}}, "not_found": ["The barrier for exchange with a surface atom isn't given in r²SCAN+rVV10, PBEsol and RPBE, as r²SCAN+rVV10's lowest route slides a whole endless row of the surface, which only so small a cell allows. That route's top lies 0.47, 0.19 and 0.17 eV above the site.", "The barrier for hopping in the easiest direction isn't given in r²SCAN+rVV10, PBEsol and RPBE, as a structure that it uses has a whole endless row of the surface slid along, which only so small a cell allows.", "The adsorption energy isn't given in r²SCAN+rVV10, PBEsol and RPBE, as a structure that it uses has a whole endless row of the surface slid along, which only so small a cell allows.", "The energy after an exchange from the adatom's lowest site isn't given in r²SCAN+rVV10, as a structure that it uses has a whole endless row of the surface slid along, which only so small a cell allows."], "sites_and_saddles_in_r²SCAN+rVV10": {"lowest site": {"nearest_neighbours_A": "1 Cu at 2.54, 1 Cu at 2.61, 1 Cu at 2.62, 1 In at 3.11", "height_over_the_clean_slab's_outermost_atom_A": 1.5, "most_displaced_atom_of_the_slab": "In, by 1.31 Å, with its neighbours 1 Cu at 2.58, 1 Cu at 2.60, 1 Cu at 2.77, 1 Cu at 2.79, 1 Cu at 2.85, 1 Cu at 2.88, 1 Cu at 2.89, 1 Cu at 2.92, 1 Mo at 3.11 Å", "adatom's_Bader_charge_e": 0.34, "adatom's_Hirshfeld_moment_muB": 3.92, "cell's_moment_muB": 4.04, "change_in_the_work_function_eV": -0.46, "atoms_around_the_adatom_A": "Mo 0.00 0.00 0.00; Cu 1.74 0.02 -1.86; Cu -0.89 1.28 -2.09; Cu -1.00 -1.25 -2.08; In 1.44 -2.46 -1.24; In 1.46 2.53 -1.26; Cu 0.28 0.02 -3.87; In -3.52 1.29 -1.56"}, "saddle of the hop, whose barrier isn't given": {"energy_over_the_lowest_site_eV": 0.369, "place": "the site atop an atom", "nearest_neighbours_A": "1 Cu at 2.46, 1 In at 2.96, 1 In at 2.97", "height_over_the_clean_slab's_outermost_atom_A": 1.65, "most_displaced_atom_of_the_slab": "Cu, by 0.21 Å", "adatom's_Bader_charge_e": 0.31, "adatom's_Hirshfeld_moment_muB": 4.23, "cell's_moment_muB": 4.28, "change_in_the_work_function_eV": -0.49, "adatom's_rough_share_of_the_motion_along_the_path": 0.96, "atoms_around_the_adatom_A": "Mo 0.00 0.00 0.00; Cu 0.00 0.00 -2.46; In 2.52 0.00 -1.55; In -2.53 0.00 -1.55; Cu -0.01 2.48 -2.20; Cu -0.01 -2.48 -2.20; Cu 2.51 -2.51 -2.24; Cu 2.51 2.51 -2.24"}, "saddle of the exchange, whose barrier isn't given": {"energy_over_the_lowest_site_eV": 0.466, "nearest_neighbours_A": "1 Cu at 2.46, 1 Cu at 2.50, 1 Cu at 2.51, 1 In at 2.76, 1 In at 2.77, 1 Cu at 2.92", "height_over_the_clean_slab's_outermost_atom_A": 0.69, "most_displaced_atom_of_the_slab": "Cu, by 2.56 Å, with its neighbours 1 Cu at 2.35, 1 Cu at 2.36, 1 Mo at 2.46 Å", "adatom's_Bader_charge_e": 0.32, "adatom's_Hirshfeld_moment_muB": 3.02, "cell's_moment_muB": 3.29, "change_in_the_work_function_eV": -0.09, "adatom's_rough_share_of_the_motion_along_the_path": 0.72, "atoms_around_the_adatom_A": "Mo 0.00 0.00 0.00; Cu 2.42 -0.06 0.40; Cu -1.65 1.35 -1.29; Cu -1.69 -1.36 -1.27; In 1.09 -2.49 -0.50; In 1.04 2.51 -0.52; Cu -0.31 -0.02 -2.90; Cu 2.14 -0.04 -2.98; Cu 3.37 1.26 -1.29; Cu -0.30 2.49 -3.03; Cu -0.29 -2.52 -3.02; Cu 3.49 -1.32 -1.28; Cu -2.86 -0.01 -3.01"}, "end of the exchange": {"energy_over_the_lowest_site_eV": -0.515, "nearest_neighbours_A": "1 Cu at 2.41, 2 Cu at 2.46, 1 Cu at 2.66, 1 In at 2.67, 1 Cu at 2.68, 1 In at 2.70, 1 Cu at 2.75, 1 Cu at 2.77", "height_over_the_clean_slab's_outermost_atom_A": -0.38, "most_displaced_atom_of_the_slab": "Cu, by 2.83 Å, with its neighbours 1 Mo at 2.41, 1 Cu at 2.43, 1 Cu at 2.44 Å", "adatom's_Bader_charge_e": 0.42, "adatom's_Hirshfeld_moment_muB": 0.69, "cell's_moment_muB": 0.87, "change_in_the_work_function_eV": -0.17, "atoms_around_the_adatom_A": "Mo 0.00 0.00 0.00; Cu 1.63 -0.03 1.78; Cu -1.26 -0.07 -2.11; Cu 1.32 -0.07 -2.07; Cu -2.31 -1.31 -0.16; In 0.05 2.56 0.76; Cu -2.39 1.19 -0.15; In 0.04 -2.60 0.71; Cu 2.41 -1.32 -0.14; Cu 2.49 1.21 -0.14; Cu -1.19 2.43 -1.94; Cu 1.26 2.43 -1.93; Cu -1.19 -2.58 -1.96; Cu 1.27 -2.57 -1.94; Cu 0.04 1.21 -3.76; Cu 0.04 -1.34 -3.77; Cu -3.73 -0.06 -1.91"}, "other site 1": {"energy_over_the_lowest_site_eV": 0.026, "place": "0.5 Å from a fourfold hollow", "nearest_neighbours_A": "1 Cu at 2.52, 1 Cu at 2.67, 1 Cu at 2.68, 1 In at 2.86", "height_over_the_clean_slab's_outermost_atom_A": 1.45, "most_displaced_atom_of_the_slab": "In, by 0.24 Å", "adatom's_Bader_charge_e": 0.35, "adatom's_Hirshfeld_moment_muB": 3.98, "cell's_moment_muB": 4.11, "change_in_the_work_function_eV": -0.5, "atoms_around_the_adatom_A": "Mo 0.00 0.00 0.00; Cu 0.97 0.99 -2.11; Cu 0.80 -1.57 -2.01; Cu -1.58 0.82 -2.00; In -1.79 -1.76 -1.38; Cu -0.38 -0.35 -3.82; In 3.29 -1.58 -1.38; In -1.61 3.32 -1.39; Cu 3.45 0.92 -2.04; Cu 0.90 3.47 -2.04"}, "rearranged structure": {"energy_over_the_lowest_site_eV": -0.915, "nearest_neighbours_A": "1 Cu at 2.53, 2 Cu at 2.55, 2 Cu at 2.64, 1 Cu at 2.65, 1 Cu at 2.66, 1 In at 2.74, 1 In at 2.79", "height_over_the_clean_slab's_outermost_atom_A": -0.37, "most_displaced_atom_of_the_slab": "In, by 4.14 Å, with its neighbours 1 Cu at 2.67, 2 Cu at 2.76, 1 Mo at 2.79 Å", "adatom's_Bader_charge_e": 0.37, "adatom's_Hirshfeld_moment_muB": 1.76, "cell's_moment_muB": 2.4, "change_in_the_work_function_eV": -0.09, "atoms_around_the_adatom_A": "Mo 0.00 0.00 0.00; Cu -2.52 0.00 -0.23; Cu 2.54 -0.02 -0.17; Cu 0.03 -2.54 -0.21; Cu 1.27 1.27 -1.94; Cu -1.24 -1.25 -1.97; Cu -1.24 1.29 -1.95; Cu 1.29 -1.25 -1.97; In 0.01 2.71 0.44; In 1.42 -1.45 1.91; Cu -2.47 -2.50 -0.20; Cu -2.56 2.49 -0.19; Cu 2.59 2.48 -0.18; Cu 2.58 -2.57 -0.21; Cu 0.02 0.01 -3.75"}}, "clean_surface": {"work_function_eV": {"r²SCAN+rVV10": 4.52, "PBEsol": 4.47, "RPBE": 4.18}, "top_layer's_d_band_centre_from_the_Fermi_level_eV": {"r²SCAN+rVV10": {"Cu": -2.74}}}, "free_atom": {"moment_muB": {"r²SCAN+rVV10": 6.0, "PBEsol": 6.0, "RPBE": 6.0}}, "notes_on_the_results": {"doubts": ["The search met a structure in which the atom has gone beneath the surface, or displaced or reacted with its atoms, and which is 0.92 eV lower in r²SCAN+rVV10. So any barriers are those of a metastable adatom, and the barrier to that structure, which wasn't calculated, may be lower.", "At the lowest site one of the slab's atoms has moved by 1.3 Å, so the adatom is partly embedded or the surface has buckled under it.", "The methods give the adatom unlike spins at its lowest site, with 3.9 μB in r²SCAN+rVV10, 2.8 μB in PBEsol and 3.6 μB in RPBE."]}, "run_times": ["r²SCAN+rVV10 relaxation of a bulk metal in the DFT code (1 atoms): 8 s on 8 vCPUs (AMD EPYC).", "r²SCAN+rVV10 relaxation of a clean slab (80 atoms): 386 s on 16 vCPUs (AMD EPYC).", "search for sites and paths on the learned potential PET-MAD-S v1.6.0 (81 atoms): 2,569 s on 8 vCPUs (AMD EPYC).", "r²SCAN+rVV10 single points that steer the search in the DFT code, 12 runs (81 atoms): 71 to 378 s each on 16 vCPUs (AMD EPYC, Intel Xeon).", "search for sites and paths on the learned potential PET-OMat-S v1.0.0, corrected to the DFT points so far (81 atoms): 239 s on 16 vCPUs (Intel Xeon).", "search for sites and paths on the learned potential PET-OMat-S v1.0.0, corrected to the DFT points so far, 2 runs (81 atoms): 569 to 984 s each on 8 vCPUs (AMD EPYC, Intel Xeon).", "r²SCAN+rVV10 points that settle a minimum, and its search for lower states, in the DFT code, 4 runs (81 atoms): 395 to 3,650 s each on 16 vCPUs (AMD EPYC, Intel Xeon).", "r²SCAN+rVV10 points that settle a saddle, and its search for lower states, in the DFT code, 2 runs (81 atoms): 475 to 946 s each on 16 vCPUs (AMD EPYC, Intel Xeon).", "r²SCAN+rVV10 single point of a clean slab, with the search for lower states, in the DFT code (80 atoms): 474 s on 16 vCPUs (AMD EPYC).", "r²SCAN+rVV10 states of a free atom in the DFT code (1 atoms): 25 s on 8 vCPUs (AMD EPYC).", "r²SCAN+rVV10 single points for the adatom's vibrations in the DFT code, 2 runs (81 atoms): 1,464 to 1,610 s each on 16 vCPUs (Intel Xeon, Intel Xeon Platinum 8259CL).", "PBEsol relaxation of a bulk metal in the DFT code (1 atoms): 7 s on 8 vCPUs (AMD EPYC).", "PBEsol relaxation of a clean slab, 2 runs (80 atoms): 17 to 238 s each on 16 vCPUs (AMD EPYC).", "PBEsol single point of a clean slab, with the search for lower states, in the DFT code (80 atoms): 228 s on 16 vCPUs (AMD EPYC).", "PBEsol states of a free atom in the DFT code (1 atoms): 10 s on 8 vCPUs (AMD EPYC).", "PBEsol points that settle a minimum, and its search for lower states, in the DFT code, 2 runs (81 atoms): 448 to 595 s each on 16 vCPUs (AMD EPYC, Intel Xeon).", "PBEsol points that settle a saddle, and its search for lower states, in the DFT code, 2 runs (81 atoms): 331 to 1,124 s each on 16 vCPUs (AMD EPYC, Intel Xeon).", "RPBE relaxation of a bulk metal in the DFT code (1 atoms): 6 s on 8 vCPUs (AMD EPYC).", "RPBE relaxation of a clean slab, 2 runs (80 atoms): 23 to 231 s each on 16 vCPUs (AMD EPYC).", "RPBE single point of a clean slab, with the search for lower states, in the DFT code (80 atoms): 219 s on 16 vCPUs (AMD EPYC).", "RPBE states of a free atom in the DFT code (1 atoms): 9 s on 8 vCPUs (AMD EPYC).", "RPBE points that settle a minimum, and its search for lower states, in the DFT code, 2 runs (81 atoms): 286 to 492 s each on 16 vCPUs (AMD EPYC, Intel Xeon 6975P-C).", "RPBE points that settle a saddle, and its search for lower states, in the DFT code, 2 runs (81 atoms): 526 to 611 s each on 16 vCPUs (AMD EPYC, Intel Xeon 6975P-C)."]}